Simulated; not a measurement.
{"formula": "Sr2FeN2", "space_group": "C2/m", "property": "infrared spectrum", "method": {"name": "r²SCAN, from the harmonic vibrations at Γ and the Born charges, with those charges from Berry phases, and with the electronic permittivity in HSE06", "program": "dft", "known_error": "In our tests of r²SCAN on 200 measured infrared and Raman lines of 41 crystals, half of the frequencies were within 1.6% and nine in ten within 7%, soft ones worst, but no intensity was compared with a measurement; none of those tests was on a magnet."}, "notes": ["In our tests HSE06's electronic permittivity was 5% below the measured one in MnO, and 7 to 25% below PBEsol+U's in four oxides.", "By symmetry, the optical modes are 10Ag + 5Bg, seen in Raman spectra alone; and 4Au + 8Bu, seen in infrared spectra alone.", "Only a few kinds of bond are examined in naming a mode's motion, so it may also stretch others.", "The lines are at their harmonic, transverse frequencies. Stability away from Γ wasn't calculated. Intensities are areas, averaged over directions and for a mole of the formula as it's written. A relative one has the largest as 100, and is null where symmetry forbids the line. Brackets give the direction of the field that is absorbed. Only the main shares of the kinetic energy are given.", "The remaining notes are on the crystal's structure and ground state.", "r²SCAN can choose the wrong magnetic order, or give one to a crystal that really has none.", "r²SCAN puts the magnetic metals Cr, Fe and Co too low in energy beside many of their compounds, so this crystal's energy above the hull may be too high."], "caution": "The crystal's structure or ground state is in some doubt; see the notes after the results.", "values": {"infrared_active_lines": 12, "strongest_line_cm-1": 545, "its_intensity_km_per_mol": 1377, "total_intensity_km_per_mol": 3702, "highest_polar_longitudinal_frequency_cm-1": 674, "lines": [{"frequency_cm-1": 102, "symmetry": "Ag", "relative_intensity": null, "raman_active": true, "kinetic_energy": "Sr 99%"}, {"frequency_cm-1": 106, "symmetry": "Bu (⊥ b)", "relative_intensity": 14, "raman_active": false, "kinetic_energy": "Sr 60%, Fe 29%"}, {"frequency_cm-1": 111, "symmetry": "Bg", "relative_intensity": null, "raman_active": true, "kinetic_energy": "Sr 78%"}, {"frequency_cm-1": 126, "symmetry": "Bu (⊥ b)", "relative_intensity": 7, "raman_active": false, "kinetic_energy": "Sr 79%, Fe 15%"}, {"frequency_cm-1": 131, "symmetry": "Bg", "relative_intensity": null, "raman_active": true, "kinetic_energy": "Sr 62%, Fe 35%"}, {"frequency_cm-1": 132, "symmetry": "Ag", "relative_intensity": null, "raman_active": true, "kinetic_energy": "Sr 96%"}, {"frequency_cm-1": 143, "symmetry": "Ag", "relative_intensity": null, "raman_active": true, "kinetic_energy": "Sr 80%, Fe 16%"}, {"frequency_cm-1": 154, "symmetry": "Au (∥ b)", "relative_intensity": 4, "raman_active": false, "kinetic_energy": "Sr 82%"}, {"frequency_cm-1": 159, "symmetry": "Bu (⊥ b)", "relative_intensity": 8, "raman_active": false, "kinetic_energy": "Sr 72%, Fe 22%"}, {"frequency_cm-1": 167, "symmetry": "Au (∥ b)", "relative_intensity": 16, "raman_active": false, "kinetic_energy": "Fe 53%, Sr 44%"}, {"frequency_cm-1": 169, "symmetry": "Bg", "relative_intensity": null, "raman_active": true, "kinetic_energy": "Fe 51%, Sr 49%"}, {"frequency_cm-1": 175, "symmetry": "Ag", "relative_intensity": null, "raman_active": true, "kinetic_energy": "Sr 87%"}, {"frequency_cm-1": 197, "symmetry": "Bu (⊥ b)", "relative_intensity": 21, "raman_active": false, "kinetic_energy": "Sr 49%, Fe 36%"}, {"frequency_cm-1": 207, "symmetry": "Ag", "relative_intensity": null, "raman_active": true, "kinetic_energy": "Fe 57%, Sr 33%"}, {"frequency_cm-1": 239, "symmetry": "Bg", "relative_intensity": null, "raman_active": true, "kinetic_energy": "N 90%", "motion": "turns Fe₂N₄ groups"}, {"frequency_cm-1": 288, "symmetry": "Au (∥ b)", "relative_intensity": 14, "raman_active": false, "kinetic_energy": "N 95%", "motion": "bends Fe₂N₄ groups"}, {"frequency_cm-1": 290, "symmetry": "Ag", "relative_intensity": null, "raman_active": true, "kinetic_energy": "Fe 71%, N 28%", "motion": "bends Fe₂N₄ groups"}, {"frequency_cm-1": 296, "symmetry": "Bg", "relative_intensity": null, "raman_active": true, "kinetic_energy": "N 96%"}, {"frequency_cm-1": 315, "symmetry": "Au (∥ b)", "relative_intensity": 5, "raman_active": false, "kinetic_energy": "N 88%", "motion": "bends Fe₂N₄ groups"}, {"frequency_cm-1": 380, "symmetry": "Bu (⊥ b)", "relative_intensity": 30, "raman_active": false, "kinetic_energy": "N 92%", "motion": "bends Fe₂N₄ groups"}, {"frequency_cm-1": 387, "symmetry": "Ag", "relative_intensity": null, "raman_active": true, "kinetic_energy": "N 86%", "motion": "bends Fe₂N₄ groups"}, {"frequency_cm-1": 426, "symmetry": "Bu (⊥ b)", "relative_intensity": 7, "raman_active": false, "kinetic_energy": "N 84%, Fe 15%", "motion": "stretches Fe–N"}, {"frequency_cm-1": 432, "symmetry": "Ag", "relative_intensity": null, "raman_active": true, "kinetic_energy": "N 87%", "motion": "stretches Fe–N antisymmetrically"}, {"frequency_cm-1": 545, "symmetry": "Bu (⊥ b)", "relative_intensity": 100, "raman_active": false, "kinetic_energy": "N 84%, Fe 16%", "motion": "stretches Fe–N"}, {"frequency_cm-1": 579, "symmetry": "Ag", "relative_intensity": null, "raman_active": true, "kinetic_energy": "N 76%, Fe 24%", "motion": "stretches Fe–N symmetrically"}, {"frequency_cm-1": 582, "symmetry": "Bu (⊥ b)", "relative_intensity": 43, "raman_active": false, "kinetic_energy": "N 80%, Fe 20%", "motion": "stretches Fe–N"}, {"frequency_cm-1": 615, "symmetry": "Ag", "relative_intensity": null, "raman_active": true, "kinetic_energy": "N 100%", "motion": "stretches Fe–N symmetrically"}]}, "structure": {"cell": {"a": 11.422, "b": 5.312, "c": 7.218, "beta": 123.26}, "sites": [["Sr", "4i", 0.0478, 0, 0.279], ["Sr", "4i", 0.3189, 0, 0.9066], ["Fe", "4i", 0.3738, 0, 0.3742], ["N", "4i", 0.1924, 0, 0.1182], ["N", "4i", 0.4808, 0, 0.6853]], "relaxed_in": "r²SCAN", "starting_structure": "a calculated one from the Alexandria database"}, "ground_state": {"method": "r²SCAN", "program": "dft", "energy_above_hull_meV_per_atom": 14, "magnetic_order": "antiferromagnetic"}, "notes_on_the_results": {"notes": ["The Born charges, as means over directions and each element's atoms, are 2.55 for Sr, −0.20 for Fe and −2.44 for N. A line's dipole needn't follow from the mean Born charges, since their principal values run from −2.32 to 1.92 for Fe and from −4.70 to −1.04 for N.", "The remaining notes are on the crystal's structure and ground state.", "Without a U, the gap in r²SCAN of a compound with moments on an open d shell can be several times too narrow."]}, "run_times": {"this_property": ["r²SCAN finite-difference Γ-point phonons with their ground state (20 atoms, 72 k-points, spin-polarised): 19 min on 16 vCPUs (Intel Xeon).", "r²SCAN single point with Berry-phase polarisation, 21 runs (20 atoms, 7×7×7 k-mesh, spin-polarised): 41 s to 4.3 min each on 16 vCPUs, summing to 43 min.", "HSE06 single point (20 atoms, 24 k-points, spin-polarised): 65 s on 16 vCPUs (Intel Xeon).", "HSE06 DFPT permittivity and Born charges with their ground state (20 atoms, 24 k-points, further k-points of its own for the field's response, spin-polarised): 15 min on 32 vCPUs (Intel Xeon).", "Together these used 25 vCPU-hours."]}}